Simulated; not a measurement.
{"formula": "MgZn2MnO4", "space_group": "I-42m", "property": "band gap", "method": {"name": "HSE06, without phonons or spin–orbit coupling", "program": "dft", "known_error": "In our tests on eight chalcogenides of divalent manganese, HSE06 missed the measured gap by 0.3 eV on average, and was about 1 eV too narrow in the one oxide."}, "notes": ["Whether the gap is direct is judged in the zone of the magnetic cell, which is twice as large as the crystal's primitive cell and folds its bands.", "The remaining notes are on the crystal's structure and ground state.", "r²SCAN+U can choose the wrong magnetic order, or give one to a crystal that really has none."], "structure": {"cell": {"a": 4.625, "c": 9.12}, "sites": [["Mg", "2a", 0, 0, 0], ["Zn", "4d", 0, 0.5, 0.25], ["Mn", "2b", 0, 0, 0.5], ["O", "8i", 0.2415, 0.2415, 0.1275]], "relaxed_in": "r²SCAN+U (U = 1.7 eV on Mn)", "starting_structure": "a calculated one from the Alexandria database"}, "values": {"band_gap_eV": 2.28, "gap_type": "direct", "least_direct_gap_eV": 2.28, "sizes_of_the_largest_moments_within_atomic_spheres_μB": {"Mn": 4.05}}, "ground_state": {"method": "r²SCAN+U", "program": "dft", "energy_above_hull_meV_per_atom": 50, "band_gap_eV": 1.3, "magnetic_order": "antiferromagnetic"}, "run_times": {"this_property": ["HSE06 single point with band energies (16 atoms, 48 k-points, bands at 4 k-points, spin-polarised): 51 s on 16 vCPUs (AMD EPYC)."]}}